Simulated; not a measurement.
{"formula": "Cs3B6H12S4Br", "space_group": "P6_3mc", "property": "Pockels effect", "method": {"name": "r²SCAN perturbation theory for χ⁽²⁾, the Raman tensors, the Born charges and the vibrations at Γ, in a clamped cell at 0 K and at low optical frequency", "program": "The DFT code, with our own scripts for combining those by Veithen, Gonze and Ghosez's formula", "known_error": "In our tests on ten bulk crystals with gaps over 1.5 eV in r²SCAN, a main entry was typically 16% from the measured one and 0.6 to 1.3 times it, but three or four times off against films of AlN and GaN, and other entries were rougher."}, "notes": ["r is in Voigt's notation, with x along a and z along c. Symmetry gives the entries that aren't listed, and all change sign in the inverted crystal.", "Each largest value is over all polarisations of the light and directions of the field. The field's sense, which isn't given, is the one that makes r positive, and its parts' signs follow that.", "A field E changes the refractive index n by −n³rE/2.", "The groups that contain hydrogen are held in one orientation here. In a real crystal such groups often turn or are disordered, which can average their share of the effect away.", "The remaining notes are on the crystal's structure and ground state.", "The gap in r²SCAN is typically 20 to 30% too narrow, by our tests."], "structure": {"cell": {"a": 10.479, "c": 8.735}, "sites": [["Cs", "6c", 0.159, 0.841, 0], ["B", "6c", 0.2349, 0.7651, 0.3727], ["B", "6c", 0.432, 0.568, 0.662], ["H", "6c", 0.4297, 0.5703, 0.8003], ["H", "6c", 0.4939, 0.5061, 0.6113], ["H", "12d", 0.1089, 0.4107, 0.329], ["S", "2b", "1/3", "2/3", 0.2904], ["S", "6c", 0.2311, 0.7689, 0.5925], ["Br", "2a", 0, 0, 0.2528]], "relaxed_in": "r²SCAN", "starting_structure": "a calculated one from the Materials Project"}, "values": {"largest_r_pm_per_V": 0.46, "largest_n3r_pm_per_V": 2.3, "largest_n3r_over_the_permittivity_along_the_field_pm_per_V": 0.44, "of_the_largest_r": {"light_polarised": "along c", "field": "along c", "electrons_part_pm_per_V": -0.23, "ions_part_pm_per_V": 0.68, "clamped_permittivity_along_the_field": 5.24, "vibrations_that_give_most": [{"frequency_cm-1": 65, "part_pm_per_V": 0.31, "kinetic_energy": "67% on Cs, 15% on Br and 11% on S"}, {"frequency_cm-1": 258, "part_pm_per_V": 0.18, "kinetic_energy": "45% on S, 31% on B and 23% on H"}, {"frequency_cm-1": 633, "part_pm_per_V": 0.1, "kinetic_energy": "63% on B, 22% on S and 15% on H"}]}, "r_pm_per_V": {"r33": 0.46, "r13": -0.25, "r51": -0.11}, "electrons_parts_pm_per_V": {"r33": -0.23, "r13": 0.0, "r51": 0.0}, "ions_parts_pm_per_V": {"r33": 0.68, "r13": -0.26, "r51": -0.11}, "refractive_indices_for_light_polarised": {"across c": 1.713, "along c": 1.716}}, "ground_state": {"method": "r²SCAN", "program": "dft", "energy_above_hull_meV_per_atom": 0, "magnetic_order": "none"}, "notes_on_the_results": {"notes": ["The electrons' response keeps r²SCAN's own gap, which is about 5.4 eV on its k-mesh, though a mesh can miss the band edges. The cell is clamped, as above its acoustic resonances, so the part that a piezoelectric strain adds is left out.", "An assumed error of 0.06 eV/Å² in the force constants could change the largest r by about 0.05 pm/V.", "The product n³r is largest for about the same light and field as r.", "The ratio of n³r to the clamped permittivity along the field is largest for about the same light and field as r."]}, "run_times": {"this_property": ["r²SCAN DFPT Raman tensors and χ⁽²⁾ with their ground state (52 atoms, 2×2×2 k-mesh, 3×3×3 k-mesh for the density and further k-points of its own for the field's response): 2.1 min on 16 vCPUs (AMD EPYC).", "r²SCAN DFPT Γ-point phonons, permittivity and Born charges with their ground state (52 atoms, 3×3×3 k-mesh, further k-points of its own for the field's response): 3.8 min on 16 vCPUs (Intel Xeon).", "Together these used 94 vCPU-minutes."]}}